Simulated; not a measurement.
{"formula": "NiTiO3", "space_group": "R-3", "property": "relaxed structure and ground state", "method": {"name": "PBE0", "program": "dft", "in_general": "The crystal is relaxed with density functional theory in a plane-wave PAW code, using PBE0, a hybrid functional with a quarter of exact exchange, with spin. DFT starts from a learned potential's guess (PET-MAD or PET-OMat) where that lies near the starting structure, and from the starting structure too where the guess goes far. A few collinear magnetic orders are tried wherever a moment survives, and the relaxation keeps the starting symmetry unless such an order lowers it. All this is at 0 K, for perfectly ordered crystals, without zero-point energy, spin–orbit coupling, a Hubbard U or long-range dispersion forces. Here r²SCAN relaxes each crystal first and searches its magnetic orders. PBE0 then relaxes it again on a coarser k-mesh, and its energy is corrected to the usual mesh by the change that r²SCAN shows between the two. In HSE06, where we tested it, that leaves an error of about 2 meV per atom in an insulator, and up to 20 in a metal. Where both functionals give a crystal no moments and a gap of over 0.15 eV, and r²SCAN shows that the coarser mesh displaces its structure, that is corrected in the same way.", "caveats": ["Elemental Ni's magnetic order and energy are in doubt, since its d orbitals have several states. In our tests in HSE06, a ferromagnet of lower symmetry lay 0.05 eV per atom below the cubic one that was compared."]}, "notes": ["Elemental Ni's magnetic order and energy are in doubt, since its d orbitals have several states. In our tests in HSE06, a ferromagnet of lower symmetry lay 0.05 eV per atom below the cubic one that was compared."], "structure": {"cell": {"a": 5.021, "c": 13.784}, "sites": [["Ni", "6c", 0, 0, 0.1499], ["Ti", "6c", 0, 0, 0.3561], ["O", "18f", 0.0174, 0.702, 0.2537]], "relaxed_in": "PBE0", "starting_structure": "a measured one from the Crystallography Open Database", "before_relaxation": {"space_group": "R-3", "cell": {"a": 5.032, "c": 13.792}, "sites": [["Ni", "6c", 0, 0, 0.1494], ["Ti", "6c", 0, 0, 0.3555], ["O", "18f", 0.0178, 0.7027, 0.2545]]}}, "values": {"volume_Å3_per_atom": 10.03, "density_g_per_cm3": 5.12, "band_gap_eV": 5.18, "least_direct_gap_eV": 5.18, "magnetic_order": "antiferromagnetic", "net_spin_moment_μB_per_formula_unit": 0.0, "largest_atomic_spin_moment_μB": 1.71}, "measured": ["Measured at an unlisted temperature: a = 5.032 Å and c = 13.792 Å (Liferovich and Mitchell, Physics and Chemistry of Minerals, 2005; COD 9007389). The relaxed volume is 0.5% smaller. In the measured cell, the relaxed fractional coordinates put every atom within 0.02 Å of its measured place."], "notes_on_the_results": {"notes": ["Relaxed NiTiO₃: space group R-3, 10 atoms in the primitive cell, 10.03 Å³ per atom, 5.12 g/cm³", "Neighbours: Ni has 6 O (3 at 2.05 and 3 at 2.10 Å) [NiO₆ octahedron, angles 79 to 100°]. Ti has 6 O (3 at 1.86 and 3 at 2.09 Å) [TiO₆ octahedron, uneven bonds, angles 79 to 103°]. O has 2 Ti at 1.86 and 2.09 Å and 2 Ni at 2.05 and 2.10 Å. The shortest Ni–Ti distance is 2.84 Å, Ni–Ni 2.94 Å and Ti–Ti 2.97 Å.", "Formation energy: −2.546 eV per atom, from fcc Ni (space group Fm-3m, antiferromagnetic in the lowest state that our search found in PBE0, unlike the real metal), ω-Ti (space group P6/mmm; PBE0 puts this form 12 meV per atom lower than hcp Ti) and O₂ molecules.", "Magnetism: antiferromagnetic, with no net moment. Spins are parallel out to 2.94 Å, and opposed in all of the Ni–Ni pairs at 4.13 Å and in none at 5.02 Å. The spins form alternating (001) layers, 4.6 Å apart. The moments within atomic spheres, whose radii are about 0.4 of each atom's shortest bond and so grow with it, are Ni ±1.71, O ±0.06 μB. r²SCAN searched the magnetic orders from nine collinear starts, and its best with opposed spins was then relaxed in PBE0, as were parallel spins. In PBE0 it lies 1.9 meV per Ni below them. In r²SCAN itself, the best order with opposed spins lies 4.8 meV per Ni below parallel spins.", "r²SCAN had relaxed the crystal to 10.00 Å³ per atom.", "Band gap (PBE0): 5.18 eV, direct. That is in the zone of the magnetic cell, which is twice as large as the crystal's primitive cell and folds its bands. On this structure r²SCAN's gap is 2.41 eV, and its least direct gap is 2.52 eV."]}, "run_times": {"this_calculation": ["r²SCAN single point, 12 runs: from 4 s (10 atoms, 4×4×4 k-mesh, light settings) to 40 s (20 atoms, 32 k-points, spin-polarised) on 4 vCPUs (Intel Xeon), summing to 3.7 min.", "r²SCAN single point, 5 runs (spin-polarised): from 10 s (10 atoms, 432 k-points) to 17 s (20 atoms, 242 k-points) on 16 vCPUs, summing to 63 s.", "r²SCAN relaxation (10 atoms, 98 k-points, spin-polarised, 6 steps): 25 s on 16 vCPUs (Intel Xeon).", "PBE0 single point, 4 runs (spin-polarised): from 36 s to 1.8 min (both of those: 10 atoms, 4×4×4 k-mesh) on 16 vCPUs (Intel Xeon), summing to 5.0 min.", "PBEsol+U single point, 2 runs (spin-polarised): 7 s (10 atoms, 3×3×3 k-mesh) and 8 s (20 atoms, 16 k-points) on 4 vCPUs (Intel Xeon).", "PBE0 relaxation, 2 runs (spin-polarised, 5 steps): 2.1 min (10 atoms, 4×4×4 k-mesh) and 5.1 min (20 atoms, 32 k-points) on 16 vCPUs (Intel Xeon).", "r²SCAN single point with band energies, 2 runs (20 atoms, 242 k-points, spin-polarised): 28 s (bands at 47 k-points) and 38 s (bands at 25 k-points) on 16 vCPUs (Intel Xeon).", "PBE0 single point with band energies (20 atoms, 32 k-points, bands at 2 k-points, spin-polarised): 90 s on 16 vCPUs (Intel Xeon).", "Together these used 4.6 vCPU-hours."]}}